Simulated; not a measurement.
{"material": "amorphous Ta₈₂La₁₈ oxide", "family": "optical oxide films and glasses", "design": {"base": "Ta", "second": "La", "second_percent": 18, "third": null, "third_percent": 0, "fourth": null, "fourth_percent": 0}, "nominal_atomic_percent": {"La": 5.42, "O": 69.88, "Ta": 24.7}, "method": "One cell of this glass, which learned potentials quenched from the melt and DFT then relaxed. One cell's values scatter about the glass's. Springs kept the hot anions from pairing. So fast a quench leaves more disorder than a real glass has, and the composition may really crystallise or unmix. VASP then calculated the cells in r²SCAN+rVV10 at one k-point, without spin. A cell counts as relaxed if no force is over 0.15 eV/Å. A learned potential proposes how the ions follow a strain or a field, and directions in which it slides are pinned. That can leave one cell's modulus a fifth too high. The moduli are Voigt's averages, an upper bound. Neighbours are counted within 1.32 times the cation's usual distance to its three nearest anions, and their means are over the cations. The mean bond length averages each kind of bond's median. The formation energy is from the elements' crystals and molecules, whose runs had their own cutoff and k-meshes, with no correction. The electrons' responses are plain r²SCAN's. The spectrum is of independent electrons on a finer mesh, with the empty bands raised by HSE06's shift. Tauc's line is fitted where α is 30,000 to 200,000 per cm, and no gap is given where it ends well below the cells' lowest transitions. The index is at 633 nm, from ε∞ in a finite field, with that spectrum's dispersion.", "check_against_measurements": {"summary": "Against measurements on dense films and bulk glasses of oxides and oxynitrides, this method's mean error, and its root-mean-square error in a change, were: density 1% low and 5% (45 cases); Young's modulus 18% low and 21% (29 cases); index 1% high and 3% (34 cases); dielectric constant κ 3% low and 37% (76 cases); Tauc gap 13% low and 23% (31 cases, and 1 with no value). Over amorphous materials of all sorts, they were 1% high and 2% for 50 bond lengths, and 1% high and 13% for 53 coordination numbers. No formation energy or thermal conductivity was compared.", "properties": {"density": {"bar": "met", "least_change_taken_as_resolved": "12%"}, "Young's modulus": {"bar": "missed, with an error in a change of 21% (23% among films), against a bar of 11% and 64% for predicting no change", "least_change_taken_as_resolved": "26%"}, "refractive index": {"bar": "missed, with an error in a change of 4.1% among films, against a bar of 3.5% and 19% for predicting no change", "least_change_taken_as_resolved": "7%"}, "dielectric constant κ": {"bar": "missed, with an error in a change of 37% (45% among films), against a bar of 15% and 90% for predicting no change", "least_change_taken_as_resolved": "57%"}, "Tauc gap": {"bar": "missed, with an error in a change of 23%, against a bar of 9% and 39% for predicting no change", "least_change_taken_as_resolved": "26%"}, "mean bond length": {"bar": "missed, with an error in a change of 2.7% among films, against a bar of 2% and 22% for predicting no change", "least_change_taken_as_resolved": "4%"}, "mean coordination number": {"bar": "missed, with an error in a change of 13% (15% among films), against a bar of 10% and 69% for predicting no change", "least_change_taken_as_resolved": "17%"}}}, "atoms_in_the_cell": {"La": 5, "O": 70, "Ta": 25}, "density_g_per_cm3": 7.744, "youngs_modulus_gpa": 75.962, "mean_coordination": 6.033, "mean_bond_length_angstrom": 2.085, "formation_energy_ev_per_atom": -3.173, "static_dielectric_constant": 21.905, "refractive_index": 2.125, "tauc_gap_ev": 4.768, "bulk_modulus_gpa": 68.219, "shear_modulus_gpa": 28.896, "electronic_dielectric_constant": 4.338, "hse06_gap_between_levels_at_gamma_ev": 4.958, "failures": [], "structure_from_the_learned_potential": {"cubic_cell_side_angstrom": 11.179, "positions_angstrom": {"La": [[9.523, 4.188, 3.748], [9.044, 0.639, 1.905], [10.663, 8.228, 3.956], [6.443, 9.513, 10.326], [10.25, 9.106, 8.114]], "O": [[8.311, 1.538, 10.982], [7.85, 2.512, 3.114], [7.371, 5.354, 4.541], [0.577, 2.654, 10.316], [6.24, 4.423, 7.061], [7.934, 6.464, 8.041], [7.808, 5.901, 10.894], [9.453, 2.032, 5.75], [4.289, 10.431, 9.06], [3.967, 9.446, 4.389], [10.948, 9.964, 10.229], [0.393, 7.847, 6.265], [1.82, 0.489, 4.982], [10.876, 10.916, 6.719], [4.451, 7.424, 2.719], [4.288, 4.974, 0.89], [10.565, 5.454, 10.814], [10.188, 3.055, 1.742], [4.316, 0.993, 6.666], [0.37, 7.854, 0.432], [2.36, 0.066, 10.697], [6.284, 2.404, 5.509], [5.528, 7.51, 0.25], [10.302, 11.165, 4.001], [2.104, 2.203, 2.139], [5.762, 0.696, 10.589], [4.427, 5.931, 4.62], [10.583, 6.523, 8.224], [0.359, 2.891, 4.217], [0.209, 0.751, 1.029], [3.86, 4.444, 7.448], [1.512, 5.348, 5.774], [4.702, 0.529, 4.02], [1.709, 4.326, 0.796], [9.672, 6.379, 4.886], [8.809, 4.087, 9.005], [6.445, 5.717, 2.134], [1.273, 4.77, 8.404], [1.521, 8.16, 8.581], [6.69, 8.301, 3.693], [7.641, 9.736, 8.288], [5.037, 9.708, 1.647], [2.504, 6.756, 1.483], [1.734, 7.58, 4.037], [3.795, 2.308, 0.087], [6.402, 3.686, 10.932], [11.147, 5.817, 2.56], [10.667, 9.744, 1.789], [2.362, 9.451, 1.512], [3.293, 6.904, 7.458], [9.069, 4.485, 6.421], [8.188, 9.879, 0.636], [6.163, 10.037, 5.671], [6.925, 0.102, 3.161], [10.48, 2.196, 8.21], [2.557, 4.517, 3.308], [7.553, 1.852, 8.195], [3.618, 3.028, 5.358], [5.338, 5.75, 9.437], [2.599, 1.87, 8.676], [8.529, 8.259, 6.179], [2.984, 9.766, 6.883], [9.142, 7.9, 10.047], [6.281, 6.972, 6.119], [1.156, 2.608, 6.559], [5.34, 8.17, 8.121], [5.085, 2.298, 8.741], [5.012, 2.918, 2.688], [9.141, 7.528, 2.055], [3.416, 8.431, 10.357]], "Ta": [[9.579, 8.56, 0.65], [6.814, 8.847, 6.864], [2.937, 6.408, 3.44], [0.658, 6.033, 0.904], [4.911, 2.897, 6.892], [5.996, 5.603, 0.173], [6.206, 1.891, 3.739], [9.133, 5.879, 9.526], [1.067, 2.95, 8.502], [1.873, 3.657, 5.076], [3.753, 8.278, 1.023], [5.569, 9.883, 3.479], [0.955, 10.277, 0.434], [3.842, 0.97, 9.813], [5.101, 5.895, 7.635], [6.055, 6.505, 3.765], [6.898, 2.14, 10.035], [1.151, 6.596, 7.374], [8.249, 6.198, 6.118], [0.619, 2.63, 1.002], [8.945, 2.843, 7.44], [3.528, 3.388, 1.575], [3.372, 8.714, 8.395], [3.467, 11.016, 5.485], [11.051, 0.935, 5.355]]}}, "structure_relaxed_by_dft": {"cubic_cell_side_angstrom": 11.077, "positions_angstrom": {"La": [[9.424, 4.201, 3.631], [8.978, 0.614, 1.873], [10.491, 8.312, 3.961], [6.348, 9.473, 10.275], [10.151, 9.049, 8.043]], "O": [[8.317, 1.501, 10.854], [7.806, 2.501, 3.052], [7.316, 5.275, 4.532], [0.653, 2.553, 10.186], [6.23, 4.376, 7.001], [7.726, 6.432, 7.984], [7.746, 5.859, 10.836], [9.325, 2.034, 5.624], [4.313, 10.304, 9.006], [3.981, 9.337, 4.492], [10.751, 9.875, 10.161], [0.371, 7.838, 6.191], [1.791, 0.512, 4.913], [10.801, 10.912, 6.732], [4.336, 7.324, 2.82], [4.163, 4.962, 0.774], [10.459, 5.378, 10.649], [10.08, 3.027, 1.657], [4.391, 0.921, 6.682], [0.436, 7.798, 0.363], [2.329, 0.024, 10.486], [6.285, 2.393, 5.469], [5.454, 7.458, 0.309], [10.16, 10.978, 4.01], [2.107, 2.171, 2.143], [5.771, 0.764, 10.44], [4.325, 5.893, 4.736], [10.388, 6.374, 8.021], [0.349, 2.839, 4.096], [0.245, 0.699, 1.039], [3.836, 4.425, 7.318], [1.631, 5.403, 5.507], [4.657, 0.532, 3.99], [1.691, 4.277, 0.738], [9.616, 6.331, 4.808], [8.373, 3.927, 9.018], [6.311, 5.612, 2.172], [1.297, 4.752, 8.265], [1.442, 8.03, 8.532], [6.659, 8.196, 3.637], [7.607, 9.656, 8.264], [4.972, 9.608, 1.677], [2.442, 6.676, 1.581], [1.67, 7.743, 3.984], [3.72, 2.248, 0.077], [6.348, 3.638, 10.979], [0.063, 5.711, 2.569], [10.573, 9.616, 1.787], [2.354, 9.397, 1.56], [3.247, 6.867, 7.39], [9.039, 4.479, 6.445], [8.104, 9.746, 0.664], [6.232, 10.0, 5.601], [6.89, 0.098, 3.123], [10.326, 2.289, 8.15], [2.599, 4.444, 3.23], [7.472, 1.665, 8.046], [3.574, 2.877, 5.293], [5.295, 5.688, 9.366], [2.649, 1.889, 8.48], [8.513, 8.211, 6.143], [2.854, 9.748, 6.9], [9.085, 7.76, 9.911], [6.246, 6.945, 6.014], [1.075, 2.623, 6.438], [5.276, 8.101, 8.026], [5.098, 2.392, 8.708], [4.991, 2.928, 2.658], [9.119, 7.353, 1.986], [3.305, 8.318, 10.304]], "Ta": [[9.514, 8.451, 0.61], [6.791, 8.794, 6.827], [2.773, 6.376, 3.606], [0.665, 5.961, 0.877], [4.887, 2.867, 6.837], [5.928, 5.538, 0.22], [6.172, 1.878, 3.699], [8.983, 5.773, 9.408], [1.076, 2.929, 8.379], [1.883, 3.598, 4.934], [3.698, 8.155, 1.083], [5.543, 9.793, 3.493], [0.99, 10.141, 0.389], [3.882, 1.004, 9.685], [5.098, 5.865, 7.559], [5.942, 6.438, 3.808], [6.979, 2.241, 9.897], [1.129, 6.556, 7.271], [8.214, 6.154, 6.059], [0.634, 2.569, 0.978], [8.777, 2.783, 7.314], [3.507, 3.38, 1.561], [3.322, 8.643, 8.36], [3.434, 10.94, 5.477], [10.943, 0.948, 5.296]]}}, "run_times": ["melt and quench on the learned potential PET-MAD-S 1.6 (with VASP's single points, to correct its pressure), 6 runs (99 to 100 atoms): 5,688 to 19,646 s each on 4 vCPUs (AMD EPYC, Intel Xeon).", "r²SCAN+rVV10 relaxation in VASP, 6 runs (99 to 100 atoms): 808 to 6,715 s each on 16 vCPUs (AMD EPYC, Intel Xeon).", "r²SCAN response to a field in VASP, 4 runs (99 to 100 atoms): 1,628 to 3,655 s each on 16 vCPUs (AMD EPYC, Intel Xeon).", "r²SCAN+rVV10 force constants in VASP, 4 runs (99 to 100 atoms): 918 to 1,286 s each on 16 vCPUs (AMD EPYC).", "r²SCAN+rVV10 elastic constants in VASP, 6 runs (99 to 100 atoms): 1,103 to 1,906 s each on 16 vCPUs (AMD EPYC, Intel Xeon).", "HSE06 levels in VASP, 4 runs (99 to 100 atoms): 325 to 589 s each on 16 vCPUs (AMD EPYC, Intel Xeon).", "r²SCAN optical spectrum in VASP, 4 runs (99 to 100 atoms): 743 to 1,320 s each on 16 vCPUs (AMD EPYC, Intel Xeon)."]}